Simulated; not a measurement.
{"series": "Mn in the voids of amorphous equal alloys of Ta", "what_changes": "the other metal", "about": "These values are gathered from the members' own records, and the series may have further members that aren't given here. A pair of members is compared in the methods that have both. The methods disagree on it if two put it in opposite orders, each by more than any stated margin, and it's otherwise too close to tell if one is within that margin. Signs are counted likewise. A percentage is null where the mean size is within the margin. Agreement between methods doesn't show that they're right.", "quantities": [{"quantity": "the mean solution energy of an extra atom that was put into a void, against its element, in eV", "methods_and_checks": ["Plane-wave PAW DFT, on paths that a learned potential proposed, in cells of 100 to 120 atoms that learned potentials quenched. The other methods are single points on them, and PBEsol's and RPBE's are scaled to their own volumes. This missed its check. In 16 scored cases in glasses of metals alone, the main method's mean barrier was on average 48% from the measured activation energy of diffusion (Hahn et al., 1987; Dörner and Mehrer, 1991; Sharma et al., 1994; Faupel et al., 2003; Rigoni et al., 2024), and too low in all, where our mark was 20%. So these single hops' barriers and rates shouldn't be taken for those of long-range diffusion. Changes between guests in one glass were off by a mean of 0.18 eV, or 65% of their measured size, and 8 of the 8 over 0.3 eV had the right sign. Ag's mean barrier in CuZr was 32% over a doubtful measurement that we had set aside beforehand. No solution energy was checked. Sites differ, so in nitrides and carbides a case's mean solution energy has a standard error of about 0.24 eV (34% of its typical size), and its mean barrier one of 0.23 eV (18%). In other hosts those are 0.16 eV (26%) and 0.18 eV (16%)."], "members": [{"member": "amorphous Co₅₀Ta₅₀"}, {"member": "amorphous Ni₅₀Ta₅₀"}, {"member": "amorphous Cu₅₀Ta₅₀"}, {"member": "amorphous Ru₅₀Ta₅₀"}]}, {"quantity": "the mean barrier of the lowest single hop that was found from where it came to rest, in eV", "methods_and_checks": ["Plane-wave PAW DFT, on paths that a learned potential proposed, in cells of 100 to 120 atoms that learned potentials quenched. The other methods are single points on them, and PBEsol's and RPBE's are scaled to their own volumes. This missed its check. In 16 scored cases in glasses of metals alone, the main method's mean barrier was on average 48% from the measured activation energy of diffusion (Hahn et al., 1987; Dörner and Mehrer, 1991; Sharma et al., 1994; Faupel et al., 2003; Rigoni et al., 2024), and too low in all, where our mark was 20%. So these single hops' barriers and rates shouldn't be taken for those of long-range diffusion. Changes between guests in one glass were off by a mean of 0.18 eV, or 65% of their measured size, and 8 of the 8 over 0.3 eV had the right sign. Ag's mean barrier in CuZr was 32% over a doubtful measurement that we had set aside beforehand. No solution energy was checked. Sites differ, so in nitrides and carbides a case's mean solution energy has a standard error of about 0.24 eV (34% of its typical size), and its mean barrier one of 0.23 eV (18%). In other hosts those are 0.16 eV (26%) and 0.18 eV (16%)."], "members": [{"member": "amorphous Co₅₀Ta₅₀"}, {"member": "amorphous Ni₅₀Ta₅₀"}, {"member": "amorphous Cu₅₀Ta₅₀"}, {"member": "amorphous Ru₅₀Ta₅₀"}]}, {"quantity": "the mean energy at that hop's top, against the guest's element, in eV", "methods_and_checks": ["Plane-wave PAW DFT, on paths that a learned potential proposed, in cells of 100 to 120 atoms that learned potentials quenched. The other methods are single points on them, and PBEsol's and RPBE's are scaled to their own volumes. This missed its check. In 16 scored cases in glasses of metals alone, the main method's mean barrier was on average 48% from the measured activation energy of diffusion (Hahn et al., 1987; Dörner and Mehrer, 1991; Sharma et al., 1994; Faupel et al., 2003; Rigoni et al., 2024), and too low in all, where our mark was 20%. So these single hops' barriers and rates shouldn't be taken for those of long-range diffusion. Changes between guests in one glass were off by a mean of 0.18 eV, or 65% of their measured size, and 8 of the 8 over 0.3 eV had the right sign. Ag's mean barrier in CuZr was 32% over a doubtful measurement that we had set aside beforehand. No solution energy was checked. Sites differ, so in nitrides and carbides a case's mean solution energy has a standard error of about 0.24 eV (34% of its typical size), and its mean barrier one of 0.23 eV (18%). In other hosts those are 0.16 eV (26%) and 0.18 eV (16%)."], "members": [{"member": "amorphous Co₅₀Ta₅₀"}, {"member": "amorphous Ni₅₀Ta₅₀"}, {"member": "amorphous Cu₅₀Ta₅₀"}, {"member": "amorphous Ru₅₀Ta₅₀"}]}]}